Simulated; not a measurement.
{"formula": "Ca2Ir2In", "space_group": "Immm", "property": "surface energy and work function", "of": {"face": "(1 0 1)", "terminations": ["In, with Ca at 0.79 Å beneath it as cut", "Ca, with 2 Ir at 1.14 Å beneath it as cut"]}, "method": {"name": "r²SCAN on a slab", "program": "dft", "known_error": "In our r²SCAN tests, work functions were 0.2 eV too low on average and up to 0.7 (37 faces of 16 crystals), and five elements' mean surface energies within 21% of measurement; compounds' are untested."}, "notes": ["The surface stress is rough: in our test on one face of a metal, it went from 0.8 to 1.9 N/m with the mesh and the thickness.", "The cut breaks 14.0 Ca–In (3.37 to 3.43 Å), 14.0 Ca–Ir (3.06 Å), 10.5 Ca–Ca (3.58 to 3.71 Å) and 7.0 Ir–In (2.72 Å) bonds per nm², for the two new faces together.", "The slab's two sides differ, so its energy and stress are their means, and any pair of numbers is in the order of the terminations.", "The slab is bare and stoichiometric. A learned potential (PET-OMat) chose its cut and starting positions, from which r²SCAN relaxed it, with its middle held. A reconstruction may have been missed, and no other thickness was tried.", "The values leave out spin–orbit coupling."], "structure": {"cell": {"a": 4.286, "b": 5.849, "c": 8.771}, "sites": [["Ca", "4i", 0, 0, 0.296], ["Ir", "4g", 0, 0.2867, 0], ["In", "2b", 0, 0.5, 0.5]], "relaxed_in": "r²SCAN", "starting_structure": "a calculated one from the Alexandria database", "slab": {"atoms": 20, "thickness_A": 15.4, "surface_cell": {"a": 5.69, "b": 5.69, "gamma": 118.1}}}, "values": {"mean_surface_energy_J_per_m2": 1.25, "work_function_eV": [3.75, 2.52], "mean_tensile_surface_stress_averaged_over_directions_N_per_m": 1.9, "outer_atoms_move_out_from_slab_middle_A": [{"In": -0.11}, {"Ca": -0.07}]}, "ground_state": {"method": "r²SCAN", "program": "dft", "energy_above_hull_meV_per_atom": 12, "magnetic_order": "none"}, "notes_on_the_results": {"notes": ["Another cut of this face gives 1.19 J/m².", "The remaining notes are on the crystal's structure and ground state.", "Spin–orbit coupling takes the ground state's density of states at the Fermi level from 0.36 to 0.49 per eV per atom."]}, "run_times": {"this_property": ["The learned potential PET-OMat, first guess at the structure, which DFT may not use (5 atoms): 11 s on 4 vCPUs (AMD EPYC).", "The learned potential PET-OMat, screening and relaxations of candidate slabs, 3 runs (at most 112 atoms): from 32 s (1 face) to 1.8 min (12 faces) on 16 vCPUs, summing to 2.9 min.", "r²SCAN relaxation in a fixed cell, 5 runs (cell with vacuum): from 17 s (20 atoms, 63 k-points, 4 steps) to 2.2 min (40 atoms, 28 k-points, 6 steps) on 16 vCPUs, summing to 4.3 min.", "r²SCAN single point, 8 runs: from 19 s (20 atoms, 130 k-points, cell with vacuum) to 1.7 min (40 atoms, 60 k-points, cell with vacuum) on 16 vCPUs, summing to 6.0 min.", "r²SCAN single point, 2 runs (5 atoms): 39 s (1,700 k-points) and 84 s (1,950 k-points) on 4 vCPUs (Intel Xeon).", "Together these used 3.7 vCPU-hours.", "These runs were for 5 cuts of its faces together."]}}